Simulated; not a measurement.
{"formula": "PrGa6", "space_group": "P4/nbm", "property": "optical response and colour of a metal", "method": {"name": "r²SCAN", "program": "our DFT code", "known_error": "In our tests on 21 metals, its reflectance near 633 nm missed the measured one by 4 percentage points in the median, but by 19 to 28 in copper, TiN and AuAl₂, and in an earlier test by 38 in VN."}, "notes": ["The spectrum is that of independent particles, without local fields or spin–orbit coupling. The free electrons' damping isn't calculated, but taken as 0.1 eV. The transitions between bands are smeared by 0.1 eV, and their lifetimes, which would smooth peaks and dips, are left out.", "A reflectance is a flat surface's at normal incidence, and the colour is that of its mirror reflection in daylight. They and ε are means over polarisations. The film is free-standing and has that mean ε, and the sunlight is AM1.5G. The sphere is far smaller than the wavelength, and a value for a range is a mean over photon energy. The dip is the lowest clear local minimum from 390 to 750 nm, and its place is only rough.", "The 4f electrons of Pr are held in the core, so every transition from or to them is missing.", "The lowest plasmon is taken as the first energy at which ε₁ rises through zero with an ε₂ under 2, or under 5 if that zero is sharp. The strongest peak of energy loss can lie far higher. Over 8 eV ε₁ often grazes zero, so the plasmon can be many eV wide, and another zero could have counted. Its energy hasn't been tested against measurement.", "The remaining notes are on the crystal's structure and ground state.", "Pr is calculated as trivalent, with its 4f electrons held in the core, so their moment and levels are left out. Its PAW file is pslibrary's, regenerated with an added f projector that was set by agreement with VASP."], "structure": {"origin_choice": 2, "cell": {"a": 6.043, "c": 7.62}, "sites": [["Pr", "2c", 0.75, 0.25, 0], ["Ga", "4g", 0.25, 0.25, 0.1612], ["Ga", "8m", 0.0381, 0.9619, 0.3447]], "relaxed_in": "r²SCAN", "starting_structure": "a calculated one from the Materials Project"}, "values": {"unscreened_plasma_energy_of_free_electrons_eV": 4.1, "least_unscreened_plasma_energy_over_polarisations_eV": 2.49, "polarisation_of_plasmon_and_onset": "across c", "lowest_plasmon_eV": 13.92, "interband_onset_eV": null, "reflectance_percent": {"450 nm": 63, "550 nm": 62, "633 nm": 64, "650 nm": 63}, "permittivity_at_633_nm": {"ε1": 1.5, "ε2": 37}, "dip_in_reflectance": {"wavelength_nm": 470, "reflectance_percent": 62}, "interband_ε2": {"0.5 eV": 31, "0.75 eV": 37, "1 eV": 40, "1.25 eV": 46, "1.5 eV": 41, "2 eV": 36, "3 eV": 25, "5 eV": 5.8}, "colour_CIELAB": {"L*": 83, "a*": 1, "b*": 0, "C*": 1}, "sunlight_absorbed_by_an_opaque_piece_percent": 37, "daylight_through_a_10_nm_film_percent": 12, "width_of_hyperbolic_range_eV": 0.0, "absorption_of_a_small_sphere_in_water_um2_per_um3": {"400 to 700 nm": 8.7, "700 to 1350 nm": 2.7}, "mean_interband_ε2_from_800_to_2500_nm": 40}, "ground_state": {"method": "r²SCAN", "program": "our DFT code", "energy_above_hull_meV_per_atom": 0, "magnetic_order_without_4f_moments": "none"}, "notes_on_the_results": {"notes": ["The free electrons' plasma energy is 4.10 eV (4.7 across c and 2.5 along c). The plasmon is given for light polarised across c, where the crystal conducts best. That polarisation's ε₁ first rises through zero at 0.66 eV, but with an ε₂ of 50 that is too damped to count as a plasmon. The lowest zero that is sharp, or has little loss, is the plasmon at 13.92 eV.", "Up to 8 eV, the mean ε₂ of the transitions between bands has a local peak of 46 at 1.3 eV. For light polarised across c, the ε₂ of the transitions between bands is already over 1 at 0.3 eV, the lowest energy that is looked at, so no onset is given. A clear window, in which it stays under 1 just above the plasmon, is looked for only where the plasmon lies under 5 eV.", "At 633 nm, by axis, ε is −5.2 + 35i across c and 15 + 42i along c. Depending on the polarisation, it reflects 65% across c and 61% along c, a contrast of 4 points.", "The absorption of a small sphere of it in water has no strong, clear peak between 0.5 and 5 eV, but rises to 55 μm² per μm³ by 5 eV. The sphere's plasmon needs ε₁ near −3.5 and a small ε₂.", "From 1.29 eV to 2.78 eV, ε₁ is negative for one polarisation and positive for another, and that is the widest of several such stretches. But to count as hyperbolic it has to be larger in size than ε₂ in both, and no such range is 0.05 eV wide. Within that stretch it comes nearest at 2.08 eV, where ε is −6.8 + 31i across c and 11 + 40i along c."]}, "run_times": {"this_property": ["Our DFT code, r²SCAN single point with independent-particle optics (14 atoms, 200 k-points, 90 empty bands): 36 min on 4 vCPUs (AMD EPYC)."]}}